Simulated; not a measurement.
{"step": "Rh(acac)2* → Rh(CH3C(O)CHC(CH2)O)(acac)* + H*", "abbreviations": {"acac": "acetylacetonate, C5H7O2"}, "face": "MnP-type RhSi(011)", "about": "Part of a network of reactions for the thermal atomic layer deposition of RhSi on itself. The slab was cut from the crystal at rev-vdW-DF2's lattice (a = 5.570, b = 3.107, c = 6.393 Å), and is 7.0 Å thick, with its lowest 50% of atoms held and Si outermost. In rev-vdW-DF2 it had the lowest surface energy of 38 endings of 9 low-index faces that aren't polar, each in its smallest cell, at chemical potentials midway between those of the film's equilibria with its two neighbouring solids. In rev-vdW-DF2's tests of this slab with Cl, CO and an adatom, a finer k-mesh than the energies' moved an energy of adsorption by up to 0.02 eV (1.2%), and more held layers by 0.05 eV (3.8%), where the percentages are of those energies' mean size. The film is taken to be this form of the crystal, though it may grow in another, or be amorphous.", "method": "Plane-wave PAW DFT in our DFT code. rev-vdW-DF2 made the structures and vibrations, from starts that learned potentials proposed, and r²SCAN+rVV10, optB88-vdW and RPBE are single points on those structures. optB88-vdW is close kin to rev-vdW-DF2, so their agreement shows little, and RPBE has no dispersion, so it binds large fragments too weakly. A star marks what is adsorbed. Each fragment is alone in its cell on a clean face, where a film that grows is crowded and rough. Energies are electronic, with no zero-point energy unless they say so. The slab is Rh48Si48, with its lowest 48 atoms held, in a cell of 1.58 nm² by 25 Å, with a dipole correction. Its k-mesh is 2×2 shifted for structures and 2×2 shifted for energies, which are extrapolated from a Gaussian smearing of 0.2 eV. Each energy had a search for lower electronic states. rev-vdW-DF2's also tested for a magnet, and the other methods have spin only where it found one. Wavenumbers are with the slab held still, so by the reduced mass the stretch of a bond to one of its atoms is too low, by up to about half where that atom is much the lighter. Reactants and products are each at their lowest found, and apart, from runs that aren't among those timed here. Atoms count as bonded within 1.22 times the sum of their covalent radii plus 0.1 Å, and hollows of different stacking aren't told apart.", "search": "The learned potential PET-MAD began 18 scans and 40 guesses with the bonds half made, and refined the lowest, which it also tried at 24 other places. Another learned potential climbed from 32 copies of the lowest tops. DFT tried 3 of the lowest paths, and a lower one may exist. Moves between sites and conformers are taken to be faster than the step. One calculator jumped between all these structures, which is the likely cause of any warning on its trajectory's energy.", "known_errors": ["Against 15 barriers of small molecules on Ru, Rh, Ir and NiAl, derived from measurements (three are those of functionals that match molecular beams, one of them RPBE), the mean absolute error was 0.41 eV (46% of the mean size) in rev-vdW-DF2, 0.50 (55%) in r²SCAN+rVV10, 0.35 (39%) in optB88-vdW and 0.16 (18%) in RPBE. On average rev-vdW-DF2 put the 7 from the gas 0.56 eV (77%) too low, the 5 splittings on the surface 0.29 eV (31%) too low and the 3 recombinations 0.28 eV (22%) too high. In rev-vdW-DF2, 29 differences between them of over 0.2 eV (0.87 on average) were 58% off, and 86% had the right sign. So rev-vdW-DF2 missed our pass mark (0.2 eV and 25%, with differences under 50% off and 85% right in sign). RPBE met it. Trends between faces are barely tested. No measured case had a halogen, a precursor or a large ligand, or was on Mo or a silicide.", "In all 26 whole reactions that were checked against tabulated enthalpies (of metal halides, carbonyls and RuO₄), all four methods put the way from the gaseous precursor to the film too far uphill, by a mean 1.6 to 1.9 eV a molecule (47% to 57% of the mean size). Their spread doesn't show this error, and how it's shared among the steps is unknown.", "A random 162 steps were searched again on PET-MAD alone, about three times as hard and from another seed. In rev-vdW-DF2 its top was over 0.1 eV lower (about 14% of a typical barrier) in 24, and that much higher in 11. Only 10 of the lower ones were converged saddles that lead to the products, and those were at most 0.5 eV lower.", "As a test of the program alone, VASP made r²SCAN+rVV10 single points on the same structures for 1099 steps of smaller fragments without spin. Its barriers differed from our DFT code's by a mean 0.004 eV (0.6% of their mean size), and by at most 0.03."], "outcome": "The top is a saddle that was converged on DFT's forces, with a negative curvature along its mode. DFT relaxations from its two sides gave the structures before and after it. Those could stop at 0.05 eV/Å, so either may be a shelf and no true minimum.", "top_above_the_reactants_eV": {"rev-vdW-DF2": 0.72, "r²SCAN+rVV10": 0.74, "optB88-vdW": 0.85, "RPBE": 0.98, "range": "0.26 eV, 32% of their mean size (0.13 eV without RPBE)"}, "reaction_energy_eV": {"rev-vdW-DF2": 0.11, "r²SCAN+rVV10": 0.0, "optB88-vdW": 0.18, "RPBE": 0.72, "range": "0.72 eV, 285% of their mean size (0.18 eV without RPBE)", "signs": "too near zero to tell"}, "rates": {"about": "By transition-state theory, at kT/h over the highest in free energy of the top and the two sides, with no tunnelling, diffusion or count of equivalent paths. Where two fragments meet, a constant is per site, and is to be multiplied by both coverages. The adsorbate's atoms vibrate harmonically on a rigid slab, with imaginary modes and those under 50 cm⁻¹ raised to that, which understates the entropy of what is loosely bound.", "°C": [200, 300, 400], "forward": {"rev-vdW-DF2_zero_point_change_to_the_top_eV": -0.16, "rev-vdW-DF2_prefactor_over_the_top_at_300_°C_per_s": "4.8e+11", "log10_rate_constant_per_s": {"rev-vdW-DF2": [5.8, 6.8, 7.6], "r²SCAN+rVV10": [5.5, 6.6, 7.4], "optB88-vdW": [4.4, 5.7, 6.6], "RPBE": [3.0, 4.5, 5.6], "range": [2.8, 2.3, 2.0], "range_without_RPBE": [1.4, 1.1, 1.0]}}, "backward": {"rev-vdW-DF2_zero_point_change_to_the_top_eV": -0.05, "rev-vdW-DF2_prefactor_over_the_top_at_300_°C_per_s": "4.7e+14", "log10_rate_constant_per_s": {"rev-vdW-DF2": [8.6, 9.8, 10.6], "r²SCAN+rVV10": [7.2, 8.6, 9.6], "optB88-vdW": [8.0, 9.2, 10.1], "RPBE": [12.3, 12.8, 13.1], "range": [5.1, 4.2, 3.5], "range_without_RPBE": [1.4, 1.2, 1.0]}}}, "in_rev-vdW-DF2": {"apart": {"Rh(acac)2*": "Rh to 4 Rh and 2 Si; O to 1 Si (×2)", "Rh(CH3C(O)CHC(CH2)O)(acac)*": "Rh to 4 Rh and 2 Si; C to 1 Si (×2); O to 1 Si (×2); C to 1 Rh", "H*": "H to 1 Si"}, "along_the_path": {"before": {"eV_against_the_top_on_the_structures_mesh": -0.7, "parting_C16–H18_Å": 1.11, "bonded": "Rh to 4 Rh and 2 Si; O to 1 Si (×2)"}, "top": {"eV_against_the_top_on_the_structures_mesh": 0.0, "parting_C16–H18_Å": 1.51, "bonded": "Rh to 4 Rh and 2 Si; O to 1 Si (×2); H to 1 Rh; C to 1 Si"}, "after": {"eV_against_the_top_on_the_structures_mesh": -0.35, "parting_C16–H18_Å": 2.81, "bonded": "Rh to 4 Rh and 2 Si; O to 1 Si (×2); H to 2 Rh; C to 1 Si"}}, "at_the_top": {"bonds_to_the_slab_Å": {"Rh1–Si(s)": [2.24, 2.41], "Rh1–Rh(s)": [2.71, 2.81, 2.91, 3.04], "O15–Si(s)": [1.72], "H18–Rh(s)": [1.75], "O21–Si(s)": [1.76], "C22–Si(s)": [2.11]}, "own_bonds_Å": {"C2–C6": 1.5, "Rh1–O7": 2.11, "C6–O7": 1.26, "C6–C8": 1.44, "C8–C10": 1.38, "C10–C11": 1.49, "C10–O15": 1.33, "C16–C20": 1.43, "C20–O21": 1.34, "C20–C22": 1.47, "C22–C24": 1.47, "C24–C25": 1.51, "Rh1–O29": 2.2, "C24–O29": 1.25}, "bader_charge_e": -2.13, "bader_charges_e": {"Rh1": -0.15, "C2": -0.01, "C6": 0.84, "O7": -1.08, "C8": -0.03, "C10": 0.65, "C11": 0.01, "O15": -1.36, "C16": -0.09, "C20": 0.6, "O21": -1.31, "C22": -0.41, "C24": 0.9, "C25": -0.01, "O29": -1.13}, "work_function_eV": {"clean": 4.84, "with_it": 3.92}, "d_band_centre_of_the_bonded_atoms_when_clean_eV": -2.06, "largest_move_of_a_slab_atom_Å": 0.26, "wavenumbers_cm-1": "959i 51 54 58 74 79 89 98 108 117 131 143 145 148 166 171 181 199 201 217 235 243 291 345 349 357 368 437 479 488 491 501 519 552 609 620 634 638 791 793 895 904 921 927 929 965 968 991 995 1005 1007 1015 1039 1144 1180 1227 1234 1269 1330 1332 1340 1360 1373 1399 1405 1409 1415 1417 1418 1429 1461 1499 1559 1580 2901 2915 2923 2983 2985 2994 3004 3010 3043 3044 3051 3100 3104", "structure_Å": "Rh1 0.00 0.00 0.93; C2 -0.02 2.39 3.42; H3 -0.50 3.00 2.63; H4 -0.67 1.52 3.59; H5 0.05 3.00 4.33; C6 1.32 1.95 2.92; O7 1.42 0.94 2.18; C8 2.48 2.71 3.31; H9 2.31 3.51 4.03; C10 3.75 2.59 2.82; C11 4.85 3.50 3.25; H12 5.12 4.14 2.39; H13 4.56 4.13 4.09; H14 5.75 2.92 3.51; O15 4.10 1.65 1.94; C16 3.28 -4.46 1.98; H17 3.00 -5.47 2.27; H18 3.99 -4.75 0.67; H19 4.26 -4.12 2.34; C20 2.26 -3.46 2.05; O21 2.62 -2.17 1.91; C22 0.84 -3.83 2.21; H23 0.72 -4.79 2.72; C24 -0.23 -2.89 2.55; C25 -1.46 -3.52 3.17; H26 -1.74 -4.43 2.61; H27 -2.29 -2.81 3.15; H28 -1.25 -3.81 4.21; O29 -0.23 -1.66 2.35; Si(s) 0.11 -0.04 -1.48; Rh(s) 0.26 2.32 -0.81; Rh(s) 0.84 -2.25 -0.94; Rh(s) -1.85 -1.24 -0.61; Rh(s) 2.34 0.39 -0.58; Si(s) -1.76 1.19 0.22; Si(s) 4.34 1.55 0.24; Rh(s) 2.83 -4.17 -0.50; Si(s) 2.95 -1.77 0.22; Si(s) 0.51 -4.37 0.20"}}, "run_times": ["a search for a fragment's poses with the learned potential PET-MAD (125 atoms): 1,314 s on 16 vCPUs (AMD EPYC).", "a search for a step's saddles with the learned potential PET-MAD (125 atoms): 1,390 s on 16 vCPUs (Intel Xeon).", "rev-vdW-DF2 search for a saddle and its ends in our DFT code, with the learned potential PET-MAD choosing the steps, 2 runs (125 atoms): 1,875 to 2,686 s each on 16 vCPUs (Intel Xeon).", "rev-vdW-DF2 relaxation of a slab in our DFT code (96 atoms): 34 s on 16 vCPUs (AMD EPYC).", "rev-vdW-DF2 single point on a slab in our DFT code, with a search for lower electronic states, 3 runs (96 to 125 atoms): 30 to 532 s each on 16 vCPUs (AMD EPYC, Intel Xeon).", "r²SCAN+rVV10 single point on a slab in our DFT code, with a search for lower electronic states, 2 runs (96 to 125 atoms): 138 to 225 s each on 16 vCPUs (AMD EPYC).", "optB88-vdW single point on a slab in our DFT code, with a search for lower electronic states, 2 runs (96 to 125 atoms): 26 to 48 s each on 16 vCPUs (AMD EPYC).", "RPBE single point on a slab in our DFT code, with a search for lower electronic states, 2 runs (96 to 125 atoms): 19 to 72 s each on 16 vCPUs (AMD EPYC).", "searches for saddles and their ends with a learned potential, and not DFT (125 atoms): 27 s on one shared H100.", "rev-vdW-DF2 force constants of an adsorbate by finite differences in our DFT code, 5 runs (125 atoms): 649 to 1,128 s each on 16 vCPUs (AMD EPYC, Intel Xeon)."]}